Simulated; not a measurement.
{"formula": "Fr2MnV2O6Br2", "space_group": "Cmm2", "property": "magnetic ordering temperature, exchange couplings and magnons", "method": {"name": "r²SCAN+U (U = 1.7 eV on Mn and 1 eV on V) fit to collinear orders' energies, with a classical Monte Carlo", "program": "The DFT code and UppASD 6.0.2", "known_error": "On oxides and fluorides with a U it was mostly too low, and came within a quarter of the measured ordering temperature for 7 of 9 in our first test but only 1 of 11 in a second, where it gave 0.1 to 2 times the measured one, and it was far too high for a ferromagnetic iodide."}, "notes": ["The couplings are from the energies of collinear orders, with the relaxed crystal held. 10 runs were made, in cells of up to 26 atoms. The k-meshes have 16 to 24 points.", "The Curie–Weiss temperature is much rougher than an ordering temperature, and can have the wrong sign where couplings compete.", "A coupling's neighbours are the number of such pairs that an atom of its first site has, on average.", "With the same couplings, quantum spins S would have mean-field and Curie–Weiss temperatures (S + 1)/S times as large as these classical ones.", "With a U the couplings and magnons may still be too strong. Classical spins order too low, which can hide that in the temperature.", "The values leave out spin–orbit coupling.", "The remaining notes are on the crystal's structure and ground state.", "Nearly all the compounds of Fr from which the hull is built are copies of like elements' compounds, so a missing competing phase is likelier than usual.", "In our tests on oxides of divalent Mn or Ni, the gap in r²SCAN with a U was mostly too narrow, by up to 1.8 eV.", "r²SCAN+U can choose the wrong magnetic order, or give one to a crystal that really has none."], "caution": "Some of these results are doubtful; see the notes after them.", "values": {"neel_temperature_K": 24, "mean_field_temperature_K": 63, "curie_weiss_temperature_K": -66, "model_keeps_the_order": true, "magnon_bandwidth_meV": 6.5, "fastest_magnon_speed_km_per_s": 4.8, "mean_spins_with_what_they_induce_μB": {"Mn": 5.0}, "chief_couplings": [{"pair": "Mn–Mn", "distance_Å": 5.68, "neighbours": 2, "spins": "opposed", "J_meV": -5.98}, {"pair": "Mn–Mn", "distance_Å": 5.96, "neighbours": 2, "spins": "opposed", "J_meV": -2.34}, {"pair": "Mn–Mn", "distance_Å": 8.24, "neighbours": 4, "spins": "parallel", "J_meV": -0.09}, {"pair": "Mn–Mn", "distance_Å": 9.31, "neighbours": 4, "spins": "half opposed", "J_meV": 0.02}]}, "structure": {"cell": {"a": 5.682, "b": 17.74, "c": 5.965}, "sites": [["Fr", "4e", 0, 0.3655, 0], ["Mn", "2a", 0, 0, 0.4853], ["V", "4e", 0, 0.1993, 0.4911], ["O", "4c", 0.25, 0.25, 0.3857], ["O", "4e", 0, 0.1106, 0.3956], ["O", "4e", 0, 0.2004, 0.7621], ["Br", "2a", 0, 0, 0.9194], ["Br", "2b", 0, 0.5, 0.477]], "relaxed_in": "r²SCAN+U (U = 1.7 eV on Mn and 1 eV on V)", "starting_structure": "a guess, made by putting other elements into another crystal's structure, with its cell estimated from like compounds, by learned potentials and a fit to DFT's volumes"}, "ground_state": {"method": "r²SCAN+U", "program": "dft", "energy_above_hull_meV_per_atom": 13, "magnetic_order": "antiferromagnetic"}, "notes_on_the_results": {"notes": ["They are fitted to E = −Σ J e·e over pairs of unit vectors, so a positive J favours parallel spins. There are 4 couplings, out to 9.3 Å, which take in those of longer bonds. The fit misses the energies by 0.00 meV per spin, where those energies span 17 meV per spin.", "All of one atom's couplings add up to: Mn +16.3 meV. In such a sum each counts as positive where it favours this order. In the model, parallel spins lie 17 meV per spin above this order, with the structure held.", "In the model this order is stable against every small turn, so no spiral, canting or other order lies lower.", "In one direction its order has next to no stiffness, since its layers or chains are hardly coupled or since couplings cancel, and a lone layer or chain of such spins never quite orders. So the Monte Carlo's figure is only an estimate: the temperature at which the order spreads across the finite sample that was simulated, or across one of its layers. Whether and where the real crystal orders would depend on its anisotropy and on quantum fluctuations, which are left out.", "The magnons are from linear spin-wave theory without anisotropy. The long waves' speed in the slowest direction couldn't be settled."]}, "run_times": {"this_property": ["r²SCAN+U single point, 4 runs (26 atoms, spin-polarised): from 23 s (18 k-points) to 96 s (16 k-points) on 16 vCPUs (Intel Xeon), summing to 3.8 min.", "r²SCAN+U single point, 6 runs (26 atoms, spin-polarised): from 83 s (18 k-points) to 3.0 min (16 k-points) on 4 vCPUs (Intel Xeon), summing to 12 min.", "UppASD, classical Heisenberg Monte Carlo temperature scan with the model's ground state and spin waves (2 spins and 12 couplings per cell, supercells of some thousands of spins): 33 s on 16 vCPUs (AMD EPYC).", "Together these used 2.0 vCPU-hours."]}}